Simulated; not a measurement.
{"formula": "YPO4", "space_group": "I4_1/amd", "property": "infrared spectrum", "method": {"name": "r²SCAN, from the harmonic vibrations at Γ and the Born charges", "program": "dft", "known_error": "In our tests of r²SCAN on 200 measured infrared and Raman lines of 41 crystals, half of the frequencies were within 1.6% and nine in ten within 7%, soft ones worst, but no intensity was compared with a measurement."}, "notes": ["By symmetry, the optical modes are 2A1g + 4B1g + B2g + 5Eg, seen in Raman spectra alone; 3A2u + 4Eu, seen in infrared spectra alone; and A1u + A2g + B1u + 2B2u, seen in neither.", "The lines are at their harmonic, transverse frequencies. Stability away from Γ wasn't calculated. Only some are described one by one, mostly the strongest. Intensities are areas, averaged over directions and for a mole of the formula as it's written. A relative one has the largest as 100, and is null where symmetry forbids the line. Brackets give the direction of the field that is absorbed. Only the main shares of the kinetic energy are given. A line with no motion named may still stretch bonds.", "The remaining notes are on the crystal's structure and ground state.", "The gap in r²SCAN is typically 20 to 30% too narrow, by our tests."], "caution": "The crystal's structure or ground state is in some doubt; see the notes after the results.", "structure": {"origin_choice": 2, "cell": {"a": 6.904, "c": 6.025}, "sites": [["Y", "4a", 0, 0.75, 0.125], ["P", "4b", 0, 0.25, 0.375], ["O", "16h", 0, 0.0754, 0.2157]], "relaxed_in": "r²SCAN", "starting_structure": "a measured one from the Crystallography Open Database"}, "values": {"infrared_active_lines": 7, "strongest_line_cm-1": 988, "its_intensity_km_per_mol": 2142, "total_intensity_km_per_mol": 4933, "highest_polar_longitudinal_frequency_cm-1": 1184, "lines": [{"frequency_cm-1": 116, "symmetry": "B1u", "relative_intensity": null, "raman_active": false, "kinetic_energy": "O 100%", "motion": "turns PO₄ groups"}, {"frequency_cm-1": 221, "symmetry": "Eu (⊥ c)", "relative_intensity": 25, "raman_active": false, "kinetic_energy": "Y 47%, O 41%"}, {"frequency_cm-1": 299, "symmetry": "A2u (∥ c)", "relative_intensity": 29, "raman_active": false, "kinetic_energy": "Y 49%, O 45%", "motion": "stretches Y–O"}, {"frequency_cm-1": 334, "symmetry": "Eu (⊥ c)", "relative_intensity": 5, "raman_active": false, "kinetic_energy": "O 94%", "motion": "turns PO₄ groups"}, {"frequency_cm-1": 514, "symmetry": "Eu (⊥ c)", "relative_intensity": 7, "raman_active": false, "kinetic_energy": "O 72%, P 28%", "motion": "bends PO₄ groups"}, {"frequency_cm-1": 629, "symmetry": "A2u (∥ c)", "relative_intensity": 8, "raman_active": false, "kinetic_energy": "O 66%, P 32%", "motion": "bends PO₄ groups"}, {"frequency_cm-1": 988, "symmetry": "Eu (⊥ c)", "relative_intensity": 100, "raman_active": false, "kinetic_energy": "O 59%, P 41%", "motion": "stretches P–O antisymmetrically"}, {"frequency_cm-1": 1057, "symmetry": "A2u (∥ c)", "relative_intensity": 55, "raman_active": false, "kinetic_energy": "O 55%, P 45%", "motion": "stretches P–O antisymmetrically"}], "all_absorbing_lines_cm-1": [221, 299, 334, 514, 629, 988, 1057], "their_relative_intensities": [25, 29, 5, 7, 8, 100, 55]}, "measured": ["The measured highest Raman-active phonon that isn't an LO mode is 1058 cm⁻¹, by Raman scattering (quoted by Errandonea et al., arXiv:1201.5249, 2012).", "A measured frequency includes anharmonicity, which a harmonic one leaves out, and a mode that the measurement doesn't see can lie higher."], "ground_state": {"method": "r²SCAN", "program": "dft", "energy_above_hull_meV_per_atom": 0, "magnetic_order": "none"}, "notes_on_the_results": {"notes": ["The Born charges, as means over directions and each element's atoms, are 3.91 for Y, 3.73 for P and −1.91 for O.", "The remaining notes are on the crystal's structure and ground state.", "Learned potentials relaxed some other structures of this formula and put them higher, and DFT didn't calculate them, so one may still be lower."]}, "run_times": {"this_property": ["r²SCAN DFPT Γ-point phonons, permittivity and Born charges with their ground state (12 atoms, 4×4×4 k-mesh): 98 s on 16 vCPUs (AMD EPYC)."]}}